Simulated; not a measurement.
{"formula": "Y4Al4O11", "space_group": "P1", "property": "spontaneous polarisation and its reversal", "method": {"name": "r²SCAN, by the Berry phase along a path from a relaxed non-polar structure, at 0 K", "program": "The DFT code, with our own scripts for that structure, the path, the branch and the barrier", "known_error": "In our tests on 22 ferroelectric phases, the polarisation at 0 K was typically 28% from the one measured at finite temperature and usually too high, by half or more in all five with barriers under 5 meV per atom. At worst it was 6.6 times the measured one in SrBi₂Ta₂O₉ and 3.5 times in Sn₂P₂S₆, or 1.9 and 2.3 times other published values, which we took up only after seeing those misses. No measurement tests the barrier or the field."}, "notes": ["The polarisation by this route is the change from the reference, a non-polar structure halfway to the reversed crystal, on the one branch that the Berry phase follows over 7 points of a path from there to the crystal, which are interpolated and not relaxed. It is the charge that this route carries, and one that moves other atoms, or turns whole molecules, can give another size or the opposite sign.", "The components add as vectors along the cell's oblique axes, and so aren't projections.", "The reference was relaxed with its symmetry held, and is given with its own axes, origin and order of sites.", "The reference is the top of the path. Another route could be easier.", "The ideal field comes from the path's steepest slope of the energy against the polarisation, with the whole crystal turning over at once. Real crystals switch at far lower fields, by moving the walls between domains, if they don't break down first.", "The search went on to far references, which take a large shear, or a shift of over 1.2 Å for some atom or 0.56 Å as a root mean square.", "The remaining notes are on the crystal's structure and ground state.", "The gap in r²SCAN is typically 20 to 30% too narrow, by our tests."], "caution": "Some of these results are doubtful; see the notes after them.", "values": {"spontaneous_polarisation_μC_per_cm2": null, "switching_barrier_upper_bound_meV_per_atom": 97.0, "polar_well_depth_upper_bound_meV_per_atom": 97.0, "ideal_switching_field_upper_bound_MV_per_cm": 2768, "polarisation_by_this_route_μC_per_cm2": 1.9, "its_components_along_the_axes_μC_per_cm2": {"a": 0.6, "b": -1.2, "c": 1.2}, "quanta_between_branches_μC_per_cm2": {"a": 40.9, "b": 41.9, "c": 58.2}, "shifts_along_the_polarisation_Å": {"Y1": 0.15, "Y2": -0.17, "Y3": -0.23, "Y4": 0.17, "Al1": -0.02, "Al2": -0.02, "Al3": -0.01, "Al4": -0.02, "O1": -0.02, "O2": -0.03, "O3": -0.46, "O4": 0.13, "O5": -0.16, "O6": 0.26, "O7": 0.27, "O8": -0.17, "O9": 0.41, "O10": -0.02, "O11": -0.19}, "reference_band_gap_eV": 0.63, "reference_energy_above_the_crystal_meV_per_atom": 97.0, "reference_structure": {"space_group": "Cmmm", "cell": {"a": 7.299, "b": 7.413, "c": 7.344}, "sites": [["Y", "8n", 0, 0.2394, 0.2504], ["Al", "4g", 0.251, 0, 0], ["Al", "4h", 0.2495, 0, 0.5], ["O", "2a", 0, 0, 0], ["O", "2b", 0.5, 0, 0], ["O", "2c", 0.5, 0, 0.5], ["O", "4e", 0.25, 0.25, 0], ["O", "4f", 0.25, 0.25, 0.5], ["O", "8o", 0.2347, 0, 0.2523]]}}, "structure": {"cell": {"a": 5.183, "b": 5.309, "c": 7.375, "alpha": 89.96, "beta": 89.92, "gamma": 89.84}, "sites": [["Y", "1a", 0, 0, 0], ["Y", "1a", 0.0222, 0.1017, 0.5], ["Y", "1a", 0.4956, 0.6001, 0.5039], ["Y", "1a", 0.5221, 0.4998, 0.0019], ["Al", "1a", 0.0102, 0.5513, 0.2509], ["Al", "1a", 0.0111, 0.5493, 0.7503], ["Al", "1a", 0.5112, 0.0492, 0.751], ["Al", "1a", 0.5113, 0.0505, 0.2516], ["O", "1a", 0.0941, 0.5709, 0.0002], ["O", "1a", 0.2194, 0.8424, 0.294], ["O", "1a", 0.2186, 0.8432, 0.707], ["O", "1a", 0.3032, 0.3432, 0.2966], ["O", "1a", 0.4267, 0.0738, 0], ["O", "1a", 0.5908, 0.0321, 0.5018], ["O", "1a", 0.7177, 0.7579, 0.7944], ["O", "1a", 0.7194, 0.7603, 0.2058], ["O", "1a", 0.8018, 0.2588, 0.7934], ["O", "1a", 0.8037, 0.2583, 0.2066], ["O", "1a", 0.9266, 0.531, 0.5004]], "relaxed_in": "r²SCAN", "starting_structure": "a calculated one from the Open Quantum Materials Database"}, "ground_state": {"method": "r²SCAN", "program": "dft", "energy_above_hull_meV_per_atom": 82, "magnetic_order": "none"}, "notes_on_the_results": {"notes": ["The polarisation is given as this route's and not as the crystal's, since the route carries so little charge for its barrier that a field is unlikely to drive it.", "The shifts of the crystal's sites run from the reference to the crystal, and are measured from the mean of the O atoms. The largest shift in any direction is 0.54 Å, of O.", "The path has a gap at every point that was calculated.", "Another reference, in space group P-1, lies 246 meV per atom above the crystal. It gives no polarisation, since it has no gap, or one under 0.15 eV, in r²SCAN (whose gaps are usually too narrow).", "A far one, in space group C2/m, lies 241 meV per atom above the crystal. It gives no polarisation, since it has no gap, or one under 0.15 eV, in r²SCAN (whose gaps are usually too narrow).", "A far one, in space group C2/m, lies 260 meV per atom above the crystal. It gives no polarisation, since it has no gap, or one under 0.15 eV, in r²SCAN (whose gaps are usually too narrow)."]}, "run_times": {"this_property": ["r²SCAN relaxation, 13 runs (19 atoms): from 7 s (96 k-points, 2 steps) to 36 s (192 k-points, 8 steps) on 16 vCPUs (AMD EPYC), summing to 4.0 min.", "r²SCAN single point, 2 runs (19 atoms, 420 k-points): 18 to 23 s each on 16 vCPUs (AMD EPYC).", "r²SCAN single point with band energies (19 atoms, 108 k-points, bands at 165 k-points): 12 s on 16 vCPUs (AMD EPYC).", "r²SCAN single point with band energies (19 atoms, 108 k-points, bands at 10 k-points): 13 s on 4 vCPUs (AMD EPYC).", "r²SCAN single point with Berry-phase polarisation, 7 runs (19 atoms, 245 k-points): 32 to 81 s each on 16 vCPUs (AMD EPYC), summing to 7.5 min.", "The learned potential PET-OMat, screening of polarisation-switching paths (19 atoms, 2 paths): 2.6 min on 4 vCPUs (AMD EPYC).", "Together these used 3.5 vCPU-hours."]}}